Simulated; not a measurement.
{"formula": "C14H18BrF2NO3", "space_group": "P2_1", "property": "Bader charges", "method": {"name": "r²SCAN+rVV10, with Bader's analysis of the density", "program": "our DFT code", "known_error": "In our tests on over 100 crystals, our DFT code's and VASP's mean charges of an element differed by 0.01 e in the median, and by about 0.3 e at most, in perchlorates, where our DFT code's match a calculation with all the electrons."}, "notes": ["Sites are numbered by element in the order of the structure's list, and are given only where an element's atoms differ by 0.05 e or more.", "A Bader charge is not an oxidation state: in a salt it's usually smaller, and in an alloy it also counts how the atoms share the space.", "Our own script averages the atoms' charges, and gives any maximum of the density on a bond between two like atoms of a non-metal or metalloid to those atoms.", "The remaining notes are on the crystal's structure and ground state.", "In a crystal of molecules, the gap in r²SCAN+rVV10 was typically 35 to 45% narrower than by G₀W₀ in our tests."], "values": {"mean_charges_e": {"C": 0.37, "H": 0.06, "O": -1.2, "N": -1.29, "Br": -0.06, "F": -0.68}, "charges_of_unlike_sites_e": {"C1": 0.54, "C2": 0.57, "C3": 0.46, "C4": -0.01, "C5": 2.15, "C6": 0.03, "C7": 0.69, "C8": -0.02, "C9": -0.02, "C10": 0.03, "C11": -0.09, "C12": 0.43, "C13": 0.45, "C14": -0.02, "H1": 0.02, "H2": 0.02, "H3": 0.12, "H4": 0.02, "H5": 0.05, "H6": 0.02, "H7": 0.01, "H8": 0.02, "H9": 0.04, "H10": 0.01, "H11": 0.01, "H12": 0.05, "H13": 0.09, "H14": 0.05, "H15": 0.06, "H16": 0.02, "H17": 0.03, "H18": 0.5, "O1": -1.29, "O2": -1.15, "O3": -1.15}, "mean_basin_volumes_Å3": {"C": 8.8, "H": 6.6, "O": 14.9, "N": 13.3, "Br": 38.3, "F": 15.8}}, "structure": {"cell": {"a": 5.047, "b": 9.771, "c": 15.426, "beta": 95.67}, "sites": [["C", "2a", 0.0184, 0, 0.1106], ["C", "2a", 0.0259, 0.3605, 0.8848], ["C", "2a", 0.0254, 0.3563, 0.4284], ["C", "2a", 0.1287, 0.8484, 0.492], ["C", "2a", 0.1317, 0.8913, 0.7249], ["C", "2a", 0.0954, 0.5901, 0.835], ["C", "2a", 0.1833, 0.3062, 0.8238], ["C", "2a", 0.1782, 0.2244, 0.4172], ["C", "2a", 0.1994, 0.4839, 0.4338], ["C", "2a", 0.2589, 0.5386, 0.7752], ["C", "2a", 0.3011, 0.3986, 0.77], ["C", "2a", 0.3592, 0.9514, 0.8673], ["C", "2a", 0.4141, 0.104, 0.8699], ["C", "2a", 0.4366, 0.3755, 0.0716], ["H", "2a", 0.0092, 0.334, 0.5664], ["H", "2a", 0.0395, 0.1391, 0.4056], ["H", "2a", 0.0538, 0.6985, 0.839], ["H", "2a", 0.0725, 0.5742, 0.4249], ["H", "2a", 0.1596, 0.9349, 0.8869], ["H", "2a", 0.2398, 0.9427, 0.485], ["H", "2a", 0.2685, 0.7632, 0.498], ["H", "2a", 0.236, 0.3937, 0.0898], ["H", "2a", 0.3018, 0.2314, 0.3633], ["H", "2a", 0.306, 0.2032, 0.477], ["H", "2a", 0.3076, 0.4892, 0.4987], ["H", "2a", 0.3425, 0.4847, 0.3856], ["H", "2a", 0.3524, 0.608, 0.7327], ["H", "2a", 0.4186, 0.1432, 0.9364], ["H", "2a", 0.3959, 0.6262, 0.156], ["H", "2a", 0.4472, 0.4093, 0.0047], ["H", "2a", 0.4743, 0.2656, 0.0752], ["H", "2a", 0.5352, 0.9012, 0.7525], ["O", "2a", 0.0931, 0.3962, 0.2516], ["O", "2a", 0.1895, 0.8698, 0.6427], ["O", "2a", 0.2006, 0.1689, 0.8156], ["N", "2a", 0.3583, 0.9008, 0.7788], ["Br", "2a", 0.4807, 0.8282, 0.3126], ["F", "2a", 0.0837, 0.7767, 0.0602], ["F", "2a", 0.1744, 0.0457, 0.0511]], "relaxed_in": "r²SCAN+rVV10", "starting_structure": "a measured one from the Crystallography Open Database"}, "ground_state": {"method": "r²SCAN+rVV10", "program": "our DFT code", "energy_above_hull_meV_per_atom": 236, "magnetic_order": "none"}, "notes_on_the_results": {"notes": ["The basins leave out 3% of the cell, where the density is under 0.001 electrons per bohr³."]}, "run_times": {"this_property": ["Our DFT code, r²SCAN+rVV10 single point with Bader charges (78 atoms, 48 k-points): 65 s on 16 vCPUs (Intel Xeon)."]}}